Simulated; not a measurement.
{"material": "amorphous SrO on SiGe", "family": "amorphous insulators on silicon, germanium and other cubic channels", "design": {"channel": "SiGe", "host": "Sr", "guest": null, "share": 0.3, "nitrogen": 0}, "what": "one periodic stack of amorphous SrO and SiGe(001), with two interfaces", "formula": "Sr58Ge44O74Si44", "method": "A stack is periodic, with two abrupt interfaces on SiGe(001), and has no native oxide, interlayer, hydrogen or fixed charge. The insulator has just enough extra anions to take the electrons of the faces' cut bonds. The channel is an unstrained, ordered cell of eight atoms, and not a random alloy. The insulator was melted and quenched between the faces by the learned potential PET-MAD, with every mass set to 25 u, under restraints that keep the channel whole, its back bonds free of anions, the anions apart and the film unpolarised. Then r²SCAN relaxed it for up to about eight steps at one k-point, with the channel's inner planes held, and lined up the two sides by the potentials at their atoms. The insulator's edges are medians over 6 cells of the glass alone, which PET-MAD quenched and r²SCAN relaxed. They are from PBE0 with 1/ε∞ of exact exchange, in one snapshot of PET-MAD's zero-point and 300 K vibrations. The channel's edges are HSE06's at r²SCAN's lattice, with the valence edge raised as spin–orbit coupling raises r²SCAN's. The code is our DFT code, but for the channel's lattice and spin–orbit shift and the glass's ε∞, which are VASP's.", "check_against_measurements": {"summary": "This method failed its check, against internal photoemission from one group on 12 channels and photoemission from seven groups on silicon. Between channels, a change in the insulator's conduction edge over the channel's valence edge was 0.68 eV off (root mean square), where 0.5 was allowed and predicting no change gives 0.70. A change of insulator was 0.69 eV off for electrons, against 0.64, and 0.87 for holes, against 0.92. Without silica, both were about twice as far off as predicting no change. Against internal photoemission, the conduction edges of insulators other than silica lay 0.5 eV too low on silicon, on average, and 0.5 eV too high on germanium. Barriers for holes were 0.7 eV too high on average, and Al₂O₃'s and HfO₂'s on silicon 0.9 to 2.3 eV too high. Nine of the alloy channels weren't compared, SiGe among them. The channel's gap, which the barrier for electrons subtracts, is unchecked, as are the density, the permittivity and the bonds.", "properties": {}}, "caveats": ["The potential feels no long-range field, and it sets where the ions near the interface end up, and so the interface's dipole. Melting eight pairs again in r²SCAN moved their mean barriers by up to 0.7 eV, and the standard errors leave that out.", "A stack has a gap if r²SCAN gives it over 0.3 eV at its one k-point. The others are averaged in, and the mean is unsound if they are the majority.", "By our own rule, a cell is partly crystallised if its cations' strongest Bragg peak is over half a perfect crystal's. Glassy ones have 0.15 to 0.4 of it, and some lie between.", "The hybrid's gaps of these glasses can miss those of real films by about 2 eV either way. Silica's is 9.9 eV against a measured 8.9 (Afanas'ev and Stesmans, 2000)."], "this_stack": {"electron_barrier_ev": 1.683, "hole_barrier_ev": 1.561, "r2scan_gap_at_one_k_point_ev": 1.137}, "mean_of_all_stacks": {"electron_barrier_ev": 1.232, "hole_barrier_ev": 2.012, "percent_with_a_gap": 100.0}, "partly_crystallised": false, "strongest_bragg_peak_of_the_cations": 0.178, "mean_atom_of_the_channel_faces": {"bonds_to_insulator_anions": 2.0, "bonds_to_insulator_cations": 0.0, "bonds_along_the_face": 0.0, "share_with_under_four_bonds": 0.0}, "largest_force_left_ev_angstrom": 0.406, "quench_ps": 13.8, "structure_from_learned_potential": {"lattice_angstrom": [[11.106, 0.0, 0.0], [0.0, 11.106, 0.0], [0.0, 0.0, 37.154]], "sites_fractional": [["Si", 0.9799, 0.9776, 0.3778], ["Ge", 0.2554, 0.2708, 0.3759], ["Si", 0.03, 0.5222, 0.3779], ["Ge", 0.23, 0.7448, 0.3697], ["Si", 0.5236, 0.0139, 0.3731], ["Ge", 0.7318, 0.2279, 0.3731], ["Si", 0.4778, 0.4695, 0.377], ["Ge", 0.7647, 0.7728, 0.3697], ["Si", 0.12, 0.3821, 0.3375], ["Ge", 0.3764, 0.1253, 0.3394], ["Si", 0.1088, 0.8784, 0.3354], ["Ge", 0.3841, 0.6223, 0.3387], ["Si", 0.6143, 0.3698, 0.3374], ["Ge", 0.8843, 0.1217, 0.338], ["Si", 0.6224, 0.8815, 0.3332], ["Ge", 0.8846, 0.6202, 0.3381], ["Si", 0.0033, 0.2511, 0.3003], ["Ge", 0.2453, 0.0017, 0.3006], ["Si", 0.9997, 0.7472, 0.2983], ["Ge", 0.2495, 0.5028, 0.2997], ["Si", 0.4983, 0.2466, 0.2992], ["Ge", 0.7521, 0.0055, 0.2982], ["Si", 0.5027, 0.7482, 0.2993], ["Ge", 0.745, 0.4987, 0.3009], ["Si", 0.1223, 0.125, 0.2616], ["Ge", 0.3778, 0.375, 0.2616], ["Si", 0.1223, 0.625, 0.2616], ["Ge", 0.3778, 0.875, 0.2616], ["Si", 0.6223, 0.125, 0.2616], ["Ge", 0.8778, 0.375, 0.2616], ["Si", 0.6223, 0.625, 0.2616], ["Ge", 0.8778, 0.875, 0.2616], ["Si", 0.0027, 0.0, 0.2242], ["Ge", 0.2472, 0.25, 0.2242], ["Si", 0.0027, 0.5, 0.2242], ["Ge", 0.2472, 0.75, 0.2242], ["Si", 0.5027, 0.0, 0.2242], ["Ge", 0.7472, 0.25, 0.2242], ["Si", 0.5027, 0.5, 0.2242], ["Ge", 0.7472, 0.75, 0.2242], ["Si", 0.1223, 0.375, 0.1868], ["Ge", 0.3778, 0.125, 0.1868], ["Si", 0.1223, 0.875, 0.1868], ["Ge", 0.3778, 0.625, 0.1868], ["Si", 0.6223, 0.375, 0.1868], ["Ge", 0.8778, 0.125, 0.1868], ["Si", 0.6223, 0.875, 0.1868], ["Ge", 0.8778, 0.625, 0.1868], ["Si", 0.0027, 0.25, 0.1495], ["Ge", 0.2472, 0.0, 0.1495], ["Si", 0.0027, 0.75, 0.1495], ["Ge", 0.2472, 0.5, 0.1495], ["Si", 0.5027, 0.25, 0.1495], ["Ge", 0.7472, 0.0, 0.1495], ["Si", 0.5027, 0.75, 0.1495], ["Ge", 0.7472, 0.5, 0.1495], ["Si", 0.1223, 0.125, 0.1121], ["Ge", 0.3778, 0.375, 0.1121], ["Si", 0.1223, 0.625, 0.1121], ["Ge", 0.3778, 0.875, 0.1121], ["Si", 0.6223, 0.125, 0.1121], ["Ge", 0.8778, 0.375, 0.1121], ["Si", 0.6223, 0.625, 0.1121], ["Ge", 0.8778, 0.875, 0.1121], ["Si", 0.9961, 0.0096, 0.0749], ["Ge", 0.2492, 0.2473, 0.0733], ["Si", 0.0025, 0.5015, 0.0733], ["Ge", 0.2445, 0.7532, 0.0735], ["Si", 0.503, 0.0028, 0.0727], ["Ge", 0.7467, 0.2502, 0.0726], ["Si", 0.4977, 0.5052, 0.0747], ["Ge", 0.7498, 0.7485, 0.0751], ["Si", 0.1207, 0.3726, 0.0364], ["Ge", 0.3798, 0.1262, 0.0324], ["Si", 0.1162, 0.8877, 0.039], ["Ge", 0.3782, 0.6326, 0.0356], ["Si", 0.6154, 0.3796, 0.0376], ["Ge", 0.8814, 0.132, 0.0331], ["Si", 0.6319, 0.8771, 0.0377], ["Ge", 0.8816, 0.6321, 0.0355], ["Si", 0.021, 0.2426, 0.995], ["Ge", 0.2198, 0.0193, 0.9961], ["Si", 0.9895, 0.7807, 0.0008], ["Ge", 0.2609, 0.4842, 0.9992], ["Si", 0.484, 0.2786, 0.9969], ["Ge", 0.7719, 0.9814, 0.9964], ["Si", 0.5247, 0.7453, 0.0011], ["Ge", 0.7267, 0.5217, 0.0006], ["O", 0.5716, 0.2837, 0.8003], ["O", 0.5444, 0.2404, 0.9589], ["Sr", 0.2166, 0.0279, 0.8593], ["O", 0.6032, 0.9424, 0.758], ["Sr", 0.754, 0.5046, 0.418], ["Sr", 0.1768, 0.3385, 0.9163], ["Sr", 0.0468, 0.875, 0.9197], ["O", 0.7188, 0.0287, 0.9538], ["O", 0.4665, 0.0945, 0.6917], ["O", 0.0259, 0.2006, 0.4998], ["Sr", 0.0207, 0.6411, 0.8538], ["Sr", 0.9198, 0.5784, 0.7677], ["O", 0.9573, 0.0103, 0.5717], ["Sr", 0.7421, 0.4037, 0.8264], ["Sr", 0.1938, 0.5573, 0.5414], ["O", 0.5218, 0.9564, 0.5568], ["Sr", 0.5017, 0.46, 0.7593], ["Sr", 0.7023, 0.6585, 0.8807], ["O", 0.0425, 0.7705, 0.6427], ["Sr", 0.2594, 0.1047, 0.7663], ["O", 0.1232, 0.158, 0.812], ["Sr", 0.6832, 0.8411, 0.5295], ["Sr", 0.7949, 0.9718, 0.7286], ["O", 0.7341, 0.1623, 0.8733], ["Sr", 0.5805, 0.1729, 0.7438], ["Sr", 0.2318, 0.1666, 0.5244], ["O", 0.776, 0.1857, 0.7105], ["O", 0.2673, 0.7309, 0.5705], ["O", 0.4028, 0.1747, 0.483], ["Sr", 0.7668, 0.5356, 0.5855], ["Sr", 0.992, 0.2426, 0.4377], ["Sr", 0.5984, 0.1243, 0.5154], ["Sr", 0.0146, 0.9401, 0.7957], ["O", 0.0342, 0.4453, 0.8829], ["Sr", 0.7219, 0.6987, 0.6889], ["Sr", 0.9312, 0.1872, 0.8427], ["O", 0.7123, 0.9256, 0.6652], ["Sr", 0.1854, 0.5041, 0.724], ["Sr", 0.6562, 0.041, 0.8167], ["O", 0.2158, 0.5148, 0.9544], ["Sr", 0.3591, 0.2781, 0.685], ["O", 0.1234, 0.6312, 0.3886], ["Sr", 0.6632, 0.7354, 0.7887], ["O", 0.9821, 0.4737, 0.7099], ["Sr", 0.7856, 0.949, 0.8923], ["O", 0.352, 0.8871, 0.6369], ["O", 0.8942, 0.724, 0.9032], ["O", 0.7664, 0.9977, 0.4931], ["O", 0.9676, 0.3073, 0.9597], ["O", 0.2493, 0.9596, 0.9532], ["O", 0.3085, 0.3412, 0.8668], ["O", 0.9046, 0.792, 0.7445], ["O", 0.6118, 0.6345, 0.9865], ["O", 0.8691, 0.8857, 0.3901], ["O", 0.5455, 0.8144, 0.4807], ["Sr", 0.5331, 0.7642, 0.605], ["Sr", 0.149, 0.3773, 0.8169], ["Sr", 0.3398, 0.3792, 0.465], ["O", 0.7808, 0.2872, 0.4142], ["Sr", 0.0018, 0.5357, 0.6464], ["O", 0.4654, 0.6392, 0.8012], ["Sr", 0.5381, 0.481, 0.6497], ["O", 0.0423, 0.0343, 0.4125], ["Sr", 0.2162, 0.3289, 0.6033], ["O", 0.6049, 0.4351, 0.8803], ["O", 0.0153, 0.425, 0.5864], ["O", 0.2941, 0.3309, 0.7479], ["O", 0.4612, 0.6591, 0.8998], ["O", 0.2778, 0.6051, 0.4797], ["O", 0.5533, 0.5517, 0.5881], ["Sr", 0.5024, 0.3682, 0.564], ["O", 0.7497, 0.7465, 0.5828], ["O", 0.209, 0.2431, 0.4206], ["Sr", 0.7544, 0.2544, 0.9335], ["O", 0.2558, 0.725, 0.7147], ["O", 0.9295, 0.3598, 0.7962], ["O", 0.7498, 0.4721, 0.9557], ["O", 0.368, 0.3818, 0.3895], ["O", 0.4779, 0.9461, 0.4085], ["Sr", 0.9627, 0.2144, 0.75], ["Sr", 0.7743, 0.4059, 0.7061], ["Sr", 0.2841, 0.7341, 0.7796], ["O", 0.4329, 0.0371, 0.8814], ["Sr", 0.4226, 0.0636, 0.6086], ["O", 0.6995, 0.2832, 0.5503], ["O", 0.2346, 0.4636, 0.6575], ["O", 0.8928, 0.8765, 0.9822], ["Sr", 0.2849, 0.6839, 0.649], ["O", 0.5169, 0.6883, 0.6664], ["Sr", 0.4295, 0.8336, 0.8566], ["Sr", 0.1376, 0.7321, 0.455], ["O", 0.6521, 0.8525, 0.8496], ["O", 0.5531, 0.352, 0.7035], ["Sr", 0.8627, 0.8816, 0.6167], ["Sr", 0.075, 0.84, 0.7051], ["Sr", 0.6475, 0.1449, 0.6605], ["O", 0.6311, 0.1056, 0.3874], ["Sr", 0.5042, 0.2387, 0.8642], ["O", 0.2684, 0.8088, 0.4114], ["Sr", 0.9137, 0.24, 0.5573], ["Sr", 0.9633, 0.5453, 0.9397], ["Sr", 0.4637, 0.7188, 0.4321], ["O", 0.4678, 0.8184, 0.9687], ["O", 0.9734, 0.4708, 0.4145], ["O", 0.2361, 0.1163, 0.5863], ["Sr", 0.6828, 0.9323, 0.4397], ["O", 0.1294, 0.5904, 0.7939], ["O", 0.5351, 0.5124, 0.4147], ["O", 0.1891, 0.9181, 0.4889], ["O", 0.9887, 0.9976, 0.8693], ["Sr", 0.477, 0.0205, 0.9435], ["O", 0.2758, 0.9275, 0.8059], ["O", 0.8076, 0.613, 0.8257], ["Sr", 0.5253, 0.4929, 0.9374], ["O", 0.7694, 0.5214, 0.6502], ["O", 0.3815, 0.3784, 0.9844], ["O", 0.6947, 0.5694, 0.7434], ["Sr", 0.3657, 0.8335, 0.5209], ["O", 0.1247, 0.1468, 0.9811], ["O", 0.7008, 0.7224, 0.4106], ["O", 0.4584, 0.2803, 0.6225], ["O", 0.2947, 0.3719, 0.5398], ["O", 0.0823, 0.0291, 0.7375], ["O", 0.8477, 0.0717, 0.79], ["Sr", 0.2839, 0.0301, 0.4389], ["Sr", 0.417, 0.5237, 0.8535], ["Sr", 0.162, 0.9067, 0.5983], ["O", 0.0688, 0.7207, 0.9696], ["Sr", 0.4578, 0.8807, 0.6962], ["O", 0.1996, 0.7896, 0.8823], ["Sr", 0.9789, 0.9936, 0.5082], ["Sr", 0.2903, 0.727, 0.9377]]}, "structure_after_r2scan": {"lattice_angstrom": [[11.106, 0.0, 0.0], [0.0, 11.106, 0.0], [0.0, 0.0, 37.154]], "sites_fractional": [["Si", 0.9811, 0.9749, 0.3772], ["Ge", 0.2576, 0.2694, 0.3739], ["Si", 0.0297, 0.5212, 0.3772], ["Ge", 0.2348, 0.7392, 0.3691], ["Si", 0.5251, 0.012, 0.3732], ["Ge", 0.7319, 0.2271, 0.3731], ["Si", 0.4808, 0.47, 0.3756], ["Ge", 0.7658, 0.7703, 0.3709], ["Si", 0.1202, 0.38, 0.337], ["Ge", 0.3771, 0.1224, 0.339], ["Si", 0.1122, 0.8738, 0.3358], ["Ge", 0.3865, 0.6218, 0.3378], ["Si", 0.617, 0.3679, 0.3368], ["Ge", 0.8842, 0.1212, 0.3381], ["Si", 0.6244, 0.8785, 0.334], ["Ge", 0.8841, 0.6212, 0.338], ["Si", 0.0023, 0.2504, 0.2998], ["Ge", 0.245, 0.9995, 0.3001], ["Si", 0.9998, 0.7472, 0.2981], ["Ge", 0.2498, 0.5017, 0.2994], ["Si", 0.4979, 0.246, 0.2989], ["Ge", 0.7516, 0.0037, 0.2983], ["Si", 0.5038, 0.7491, 0.2989], ["Ge", 0.7459, 0.4985, 0.3005], ["Si", 0.1223, 0.125, 0.2616], ["Ge", 0.3778, 0.375, 0.2616], ["Si", 0.1223, 0.625, 0.2616], ["Ge", 0.3778, 0.875, 0.2616], ["Si", 0.6223, 0.125, 0.2616], ["Ge", 0.8778, 0.375, 0.2616], ["Si", 0.6223, 0.625, 0.2616], ["Ge", 0.8778, 0.875, 0.2616], ["Si", 0.0027, 0.0, 0.2242], ["Ge", 0.2472, 0.25, 0.2242], ["Si", 0.0027, 0.5, 0.2242], ["Ge", 0.2472, 0.75, 0.2242], ["Si", 0.5027, 0.0, 0.2242], ["Ge", 0.7472, 0.25, 0.2242], ["Si", 0.5027, 0.5, 0.2242], ["Ge", 0.7472, 0.75, 0.2242], ["Si", 0.1223, 0.375, 0.1868], ["Ge", 0.3778, 0.125, 0.1868], ["Si", 0.1223, 0.875, 0.1868], ["Ge", 0.3778, 0.625, 0.1868], ["Si", 0.6223, 0.375, 0.1868], ["Ge", 0.8778, 0.125, 0.1868], ["Si", 0.6223, 0.875, 0.1868], ["Ge", 0.8778, 0.625, 0.1868], ["Si", 0.0027, 0.25, 0.1495], ["Ge", 0.2472, 0.0, 0.1495], ["Si", 0.0027, 0.75, 0.1495], ["Ge", 0.2472, 0.5, 0.1495], ["Si", 0.5027, 0.25, 0.1495], ["Ge", 0.7472, 0.0, 0.1495], ["Si", 0.5027, 0.75, 0.1495], ["Ge", 0.7472, 0.5, 0.1495], ["Si", 0.1223, 0.125, 0.1121], ["Ge", 0.3778, 0.375, 0.1121], ["Si", 0.1223, 0.625, 0.1121], ["Ge", 0.3778, 0.875, 0.1121], ["Si", 0.6223, 0.125, 0.1121], ["Ge", 0.8778, 0.375, 0.1121], ["Si", 0.6223, 0.625, 0.1121], ["Ge", 0.8778, 0.875, 0.1121], ["Si", 0.9966, 0.0076, 0.0754], ["Ge", 0.2497, 0.2462, 0.0738], ["Si", 0.0022, 0.4999, 0.0739], ["Ge", 0.2459, 0.7516, 0.0742], ["Si", 0.5036, 0.0003, 0.0732], ["Ge", 0.7473, 0.249, 0.0734], ["Si", 0.4977, 0.504, 0.0749], ["Ge", 0.7498, 0.7469, 0.0755], ["Si", 0.1202, 0.3703, 0.0373], ["Ge", 0.3786, 0.1216, 0.0335], ["Si", 0.1154, 0.8821, 0.0402], ["Ge", 0.3771, 0.6304, 0.0357], ["Si", 0.6147, 0.375, 0.0385], ["Ge", 0.8791, 0.1285, 0.0339], ["Si", 0.6296, 0.8725, 0.0381], ["Ge", 0.8775, 0.625, 0.0361], ["Si", 0.0201, 0.2388, 0.9967], ["Ge", 0.218, 0.0142, 0.998], ["Si", 0.9873, 0.7728, 0.003], ["Ge", 0.262, 0.479, 0.0002], ["Si", 0.4836, 0.2728, 0.9984], ["Ge", 0.7706, 0.9752, 0.9977], ["Si", 0.5243, 0.7401, 0.001], ["Ge", 0.7225, 0.5147, 0.0005], ["O", 0.563, 0.2466, 0.7966], ["O", 0.544, 0.2316, 0.9609], ["Sr", 0.2022, 0.012, 0.8614], ["O", 0.6042, 0.915, 0.7537], ["Sr", 0.7552, 0.5017, 0.4186], ["Sr", 0.1709, 0.3301, 0.9186], ["Sr", 0.0371, 0.8686, 0.9235], ["O", 0.7187, 0.0209, 0.9551], ["O", 0.4916, 0.0628, 0.6802], ["O", 0.0258, 0.1928, 0.4977], ["Sr", 0.016, 0.6422, 0.854], ["Sr", 0.9177, 0.5645, 0.7661], ["O", 0.937, 0.9555, 0.5645], ["Sr", 0.7281, 0.3929, 0.8223], ["Sr", 0.2609, 0.5729, 0.5373], ["O", 0.5441, 0.9814, 0.5605], ["Sr", 0.4832, 0.4242, 0.7597], ["Sr", 0.6949, 0.6468, 0.8781], ["O", 0.0493, 0.7205, 0.6371], ["Sr", 0.2588, 0.102, 0.7708], ["O", 0.1175, 0.1446, 0.8144], ["Sr", 0.7094, 0.8658, 0.534], ["Sr", 0.808, 0.941, 0.7287], ["O", 0.7192, 0.1458, 0.8732], ["Sr", 0.583, 0.1427, 0.7361], ["Sr", 0.2293, 0.1771, 0.5198], ["O", 0.7764, 0.1577, 0.7075], ["O", 0.3134, 0.7532, 0.5684], ["O", 0.4092, 0.172, 0.4824], ["Sr", 0.7503, 0.4905, 0.5831], ["Sr", 0.9921, 0.2398, 0.4363], ["Sr", 0.6105, 0.1313, 0.5106], ["Sr", 0.0287, 0.9217, 0.7892], ["O", 0.0386, 0.4496, 0.8848], ["Sr", 0.7002, 0.6798, 0.685], ["Sr", 0.9153, 0.1601, 0.8392], ["O", 0.7611, 0.8878, 0.6642], ["Sr", 0.1799, 0.4797, 0.7215], ["Sr", 0.6505, 0.0207, 0.8122], ["O", 0.2185, 0.5092, 0.9557], ["Sr", 0.3554, 0.2412, 0.6836], ["O", 0.1281, 0.626, 0.388], ["Sr", 0.6459, 0.7123, 0.7871], ["O", 0.9744, 0.426, 0.7121], ["Sr", 0.7736, 0.9369, 0.8924], ["O", 0.2867, 0.8927, 0.646], ["O", 0.8836, 0.7182, 0.9038], ["O", 0.7797, 0.0117, 0.4893], ["O", 0.9665, 0.3015, 0.9613], ["O", 0.2483, 0.9548, 0.9556], ["O", 0.3033, 0.3265, 0.8695], ["O", 0.9442, 0.7789, 0.7447], ["O", 0.6098, 0.6281, 0.9868], ["O", 0.8697, 0.885, 0.3899], ["O", 0.5564, 0.8327, 0.4845], ["Sr", 0.5248, 0.7244, 0.5948], ["Sr", 0.126, 0.3672, 0.8228], ["Sr", 0.3608, 0.3735, 0.4568], ["O", 0.7806, 0.286, 0.4142], ["Sr", 0.9892, 0.4966, 0.6473], ["O", 0.4546, 0.6127, 0.8002], ["Sr", 0.5069, 0.461, 0.6486], ["O", 0.0449, 0.0308, 0.4119], ["Sr", 0.2007, 0.3092, 0.6021], ["O", 0.5945, 0.4234, 0.8777], ["O", 0.9824, 0.3721, 0.5928], ["O", 0.2917, 0.31, 0.7452], ["O", 0.4539, 0.6483, 0.9001], ["O", 0.307, 0.5903, 0.474], ["O", 0.5266, 0.515, 0.586], ["Sr", 0.487, 0.3277, 0.5639], ["O", 0.7363, 0.7063, 0.5757], ["O", 0.2134, 0.2395, 0.4187], ["Sr", 0.7537, 0.2405, 0.9324], ["O", 0.2536, 0.7047, 0.7132], ["O", 0.9178, 0.3403, 0.7977], ["O", 0.7468, 0.4622, 0.9563], ["O", 0.3703, 0.3809, 0.3871], ["O", 0.4794, 0.9453, 0.4088], ["Sr", 0.9619, 0.2078, 0.7469], ["Sr", 0.7567, 0.3845, 0.7037], ["Sr", 0.2739, 0.7119, 0.7782], ["O", 0.4199, 0.0228, 0.8824], ["Sr", 0.408, 0.0434, 0.6128], ["O", 0.7008, 0.2874, 0.5474], ["O", 0.2273, 0.446, 0.6566], ["O", 0.8916, 0.87, 0.9849], ["Sr", 0.2686, 0.6689, 0.6463], ["O", 0.5001, 0.6842, 0.6587], ["Sr", 0.419, 0.8235, 0.8563], ["Sr", 0.1523, 0.7151, 0.4538], ["O", 0.6393, 0.8373, 0.848], ["O", 0.5375, 0.3355, 0.7031], ["Sr", 0.8709, 0.8163, 0.6123], ["Sr", 0.0914, 0.8408, 0.6971], ["Sr", 0.6861, 0.0842, 0.6541], ["O", 0.6317, 0.105, 0.3874], ["Sr", 0.498, 0.2204, 0.8622], ["O", 0.2773, 0.8008, 0.4106], ["Sr", 0.9048, 0.215, 0.5546], ["Sr", 0.9575, 0.5414, 0.9396], ["Sr", 0.4696, 0.7153, 0.438], ["O", 0.468, 0.813, 0.9685], ["O", 0.9742, 0.4711, 0.4143], ["O", 0.2322, 0.0902, 0.5774], ["Sr", 0.6857, 0.9329, 0.4396], ["O", 0.1245, 0.57, 0.7969], ["O", 0.5353, 0.5088, 0.4143], ["O", 0.1956, 0.904, 0.4845], ["O", 0.9795, 0.0007, 0.8779], ["Sr", 0.4708, 0.0149, 0.9434], ["O", 0.2652, 0.9073, 0.8063], ["O", 0.8005, 0.5997, 0.824], ["Sr", 0.5229, 0.4807, 0.9357], ["O", 0.7521, 0.5041, 0.6492], ["O", 0.3822, 0.373, 0.9862], ["O", 0.6925, 0.5541, 0.7419], ["Sr", 0.3851, 0.89, 0.5219], ["O", 0.1245, 0.1426, 0.984], ["O", 0.7053, 0.7194, 0.4123], ["O", 0.4189, 0.2635, 0.621], ["O", 0.2857, 0.3684, 0.5419], ["O", 0.0931, 0.0251, 0.7354], ["O", 0.8476, 0.0426, 0.7883], ["Sr", 0.2804, 0.0219, 0.4349], ["Sr", 0.4002, 0.5123, 0.8543], ["Sr", 0.1542, 0.8933, 0.5933], ["O", 0.065, 0.7113, 0.9719], ["Sr", 0.431, 0.8579, 0.6954], ["O", 0.1879, 0.7846, 0.8845], ["Sr", 0.9893, 0.9837, 0.5017], ["Sr", 0.2874, 0.7204, 0.9381]]}, "definitions": "The barrier for holes is the channel's valence edge less the insulator's, and that for electrons is the insulator's conduction edge less the channel's. By our own rule, the glass's valence edge passes over one filled level for every 20 anions, which in oxides usually puts it 0.2 to 0.7 eV under the highest, and with nitrogen can put it further. Its conduction edge passes over up to as many empty levels that are spread over fewer than ten atoms.", "run_times": ["r²SCAN and HSE06 on the channel's crystal in our DFT code (8 atoms): 40 s on 16 vCPUs (AMD EPYC).", "melt, quench and vibrations of the glass with PET-MAD, 6 runs (100 atoms): 852 to 1,405 s each on 4 vCPUs (AMD EPYC, Intel Xeon).", "r²SCAN relaxation of the glass in our DFT code, 6 runs (100 atoms): 129 to 1,080 s each on 16 vCPUs (AMD EPYC, Intel Xeon).", "levels of the glass in our DFT code, once with HSE06 and twice with dielectric-dependent PBE0, 6 runs (100 atoms): 289 to 394 s each on 16 vCPUs (AMD EPYC, Intel Xeon).", "melt and quench of the insulator on the channel with PET-MAD, 10 runs (220 atoms): 510 to 1,125 s each on 16 vCPUs (AMD EPYC, Intel Xeon).", "r²SCAN relaxation of the stack in our DFT code, 10 runs (220 atoms): 192 to 528 s each on 16 vCPUs (AMD EPYC, Intel Xeon)."]}